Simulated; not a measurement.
{"material": "a (001) superlattice of anatase TiO₂ and SnO₂, with 5 and 1 planes of cations in turn, stress-free", "wanted": "its energy against competing phases", "series": ["a (001) superlattice of anatase TiO₂ and SnO₂, stress-free: the number of planes of each changes", "a (001) superlattice of anatase TiO₂ and another oxide, with 5 and 1 planes of cations in turn, stress-free: that oxide changes"], "method": "Plane-wave PAW DFT in VASP 6.6.1 (a patched build, r10), at 0 K and without spin, in a neutral periodic cell, Ti₁₀Sn₂O₂₄. It has a cutoff of 600 eV, mostly the GW potentials, a correction for Pulay stress, and 16 k-points, moved a quarter of a step off Γ. The learned potential PET-MAD searched for distortions from 34 shaken starts, and PBEsol relaxed its lowest minimum. Each functional relaxed the atoms and the lattice itself, and went on downhill wherever a vibration at Γ was unstable, alone or with a strain, whose stiffness was taken from the learned potential. So only distortions with this cell's period were tried. Each other phase has its own search and relaxations, in a cell and on a k-mesh of its own. HSE06's energies are for the r²SCAN+rVV10 structures, as PBEsol's on a fine k-mesh plus the hybrid's change from it on a coarse one.", "definitions": "A formula unit is that of the undoped host, TiO₂, with its share of any added or missing atoms. Energies have no zero-point or thermal part, and no surfaces. A cell's framework is the bonds of the cations on Ti's sites, up to 1.3 times each one's mean length. The cell counts as its phase while it keeps most of the ideal framework's bonds, gains few others, and keeps roughly its shape, so it may be tilted, distorted, or rebuilt around a dopant. Coordinations are Hoppe's effective ones. Other compounds of these elements, which weren't tried, may lie lower.", "known_errors": ["Against measurements, where the first method is judged by marks that were set beforehand.", "The enthalpy from undoped rutile to anatase, brookite and α-PbO₂-type TiO₂, in r²SCAN+rVV10, PBEsol, the LDA and HSE06: 3 changes are off by 169%, 287%, 240% and 305% of their mean size (mark 50%); the sign is right in 0, 0, 0 and 0 of 3 (mark 100%). That misses.", "No superlattice has a check against measurements.", "No energy of splitting has a check against measurements.", "In four cases, finer k-meshes moved these energies by up to 1.5 meV per formula unit (6% of that difference), and HSE06's by up to 4 meV (1% of that one).", "The learned potential slightly favours polar forms. Of the first 135 cells that were searched again from another seed, two ended lower, by 1 and 4 meV per formula unit. "], "a_formula_unit_could_split_into": {"anatase TiO₂": 0.833, "rutile SnO₂": 0.167}, "its energy over the compounds into which it could split, in meV per formula unit": {"r²SCAN+rVV10": 95.5, "PBEsol": 79.4, "LDA": 89.7, "HSE06": 79.5, "methods_agree_on_the_sign": "yes"}, "each_phase_in_r²SCAN+rVV10": {"anatase": {"space_group": "I-4m2", "a_b_c_A": [3.799, 3.799, 9.741], "volume_per_formula_unit_A3": 35.14, "mean_bond_A_and_coordination": {"Ti": [1.952, 6.0], "Sn": [2.022, 5.7]}, "framework's_bonds": {"ideal": 72, "lost": 0, "new": 0}, "largest_shift_from_an_ideal_site_A": 0.17, "HSE06_gap_eV": 3.62}, "anatase TiO₂": {"space_group": "I4_1/amd", "a_b_c_A": [3.775, 3.775, 9.528], "volume_per_formula_unit_A3": 33.94, "mean_bond_A_and_coordination": {"Ti": [1.945, 6.0]}, "framework's_bonds": {"ideal": 48, "lost": 0, "new": 0}, "largest_shift_from_an_ideal_site_A": 0.0, "HSE06_gap_eV": 3.69}, "rutile SnO₂": {"space_group": "P4_2/mnm", "a_b_c_A": [4.747, 4.747, 3.201], "volume_per_formula_unit_A3": 36.07, "mean_bond_A_and_coordination": {"Sn": [2.061, 6.0]}, "framework's_bonds": {"ideal": 48, "lost": 0, "new": 0}, "largest_shift_from_an_ideal_site_A": 0.01, "HSE06_gap_eV": 2.91}}, "run_times": ["a search with the learned potential PET-MAD, 3 runs (24 to 36 atoms): 56 to 167 s each on 16 vCPUs (AMD EPYC).", "PBEsol relaxation in VASP, 2 runs (36 atoms): 426 to 571 s each on 32 vCPUs (AMD EPYC).", "PBEsol forces on displaced atoms in VASP, 4 runs (36 atoms): 1,452 to 2,203 s each on 32 vCPUs (AMD EPYC, Intel Xeon).", "r²SCAN+rVV10 relaxation in VASP (36 atoms): 2,040 s on 32 vCPUs (AMD EPYC).", "PBEsol permittivity and Born charges by perturbation theory in VASP, 2 runs (36 atoms): 3,408 to 3,459 s each on 32 vCPUs (AMD EPYC, Intel Xeon).", "r²SCAN+rVV10 forces on displaced atoms in VASP, 6 runs (36 atoms): 1,060 to 1,804 s each on 32 vCPUs (AMD EPYC, Intel Xeon).", "r²SCAN+rVV10 relaxation under constant forces in VASP (36 atoms): 1,579 s on 32 vCPUs (AMD EPYC).", "r²SCAN+rVV10 levels on a fine mesh in VASP (36 atoms): 490 s on 32 vCPUs (AMD EPYC).", "PBEsol relaxation under constant forces in VASP (36 atoms): 283 s on 32 vCPUs (Intel Xeon).", "PBEsol levels on a fine mesh in VASP, 2 runs (36 atoms): 302 to 320 s each on 32 vCPUs (AMD EPYC).", "LDA relaxation in VASP (36 atoms): 808 s on 32 vCPUs (AMD EPYC).", "LDA forces on displaced atoms in VASP, 3 runs (36 atoms): 272 to 1,626 s each on 32 vCPUs (AMD EPYC, Intel Xeon).", "LDA permittivity and Born charges by perturbation theory in VASP (36 atoms): 3,632 s on 32 vCPUs (AMD EPYC).", "LDA relaxation under constant forces in VASP (36 atoms): 751 s on 32 vCPUs (AMD EPYC).", "LDA levels on a fine mesh in VASP (36 atoms): 161 s on 32 vCPUs (Intel Xeon).", "HSE06 single point in VASP, 3 runs (24 to 36 atoms): 485 to 1,494 s each on 32 vCPUs (AMD EPYC, Intel Xeon).", "dielectric-dependent hybrid single point in VASP (36 atoms): 1,232 s on 32 vCPUs (Intel Xeon).", "PBEsol relaxation in VASP, 4 runs (24 atoms): 154 to 585 s each on 16 vCPUs (AMD EPYC, Intel Xeon).", "PBEsol forces on displaced atoms in VASP, 2 runs (24 atoms): 558 to 758 s each on 16 vCPUs (AMD EPYC).", "r²SCAN+rVV10 relaxation in VASP, 3 runs (24 atoms): 640 to 1,258 s each on 16 vCPUs (AMD EPYC, Intel Xeon).", "PBEsol permittivity and Born charges by perturbation theory in VASP, 2 runs (24 atoms): 895 to 1,533 s each on 16 vCPUs (AMD EPYC).", "r²SCAN+rVV10 forces on displaced atoms in VASP, 3 runs (24 atoms): 772 to 898 s each on 16 vCPUs (AMD EPYC, Intel Xeon).", "LDA relaxation in VASP, 2 runs (24 atoms): 190 to 320 s each on 16 vCPUs (AMD EPYC, Intel Xeon).", "LDA forces on displaced atoms in VASP, 2 runs (24 atoms): 302 to 532 s each on 16 vCPUs (AMD EPYC).", "PBEsol levels on a fine mesh in VASP, 2 runs (24 atoms): 229 to 258 s each on 16 vCPUs (AMD EPYC, Intel Xeon)."]}